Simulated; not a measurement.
{"formula": "CaMo6Se8", "space_group": "R-3", "property": "electric field gradients and quadrupole couplings", "method": {"name": "r²SCAN", "program": "dft", "known_error": "In our tests on 74 crystals, 83 quadrupole couplings of various elements lay typically 10% from the measured ones, and within 25% four times in five, though small ones can be far off."}, "notes": ["The gradients are for atoms at rest. Vzz is the tensor's principal value of largest size. A coupling is the size of eQVzz/h, for the isotope's tabulated quadrupole moment Q (Stone, IAEA, INDC(NDS)-0833, 2021). A site's number counts its element's sites in the structure's order."], "caution": "Some of these results are doubtful; see the notes after them.", "values": {"sites": {"Ca": {"Vzz_1e21_V_per_m2": -3.09, "asymmetry": 0.0, "Vzz_axis": "along c (towards a neighbouring Se)", "isotope": "43Ca", "quadrupole_coupling_size_MHz": 3.05, "highest_NQR_line_MHz": 0.653}, "Mo": {"Vzz_1e21_V_per_m2": -2.98, "asymmetry": 0.73, "isotope": "95Mo", "quadrupole_coupling_size_MHz": 1.58, "highest_NQR_line_MHz": 0.438}, "Se1": {"Vzz_1e21_V_per_m2": 0.14, "asymmetry": 0.0}, "Se2": {"Vzz_1e21_V_per_m2": -8.51, "asymmetry": 0.68}}}, "structure": {"cell": {"a": 9.608, "c": 11.897}, "sites": [["Ca", "3a", 0, 0, 0], ["Mo", "18f", 0.0157, 0.1669, 0.4069], ["Se", "6c", 0, 0, 0.239], ["Se", "18f", 0.0017, 0.3736, 0.251]], "relaxed_in": "r²SCAN", "starting_structure": "a calculated one from the Alexandria database"}, "ground_state": {"method": "r²SCAN", "program": "dft", "energy_above_hull_meV_per_atom": 6, "magnetic_order": "none"}, "notes_on_the_results": {"notes": ["At Mo, Se1 and Se2, a coarser mesh of k-points may change the gradient by up to a quarter, or by 0.04 × 10²¹ V/m² where it is small.", "The remaining notes are on the crystal's structure and ground state.", "The ground state's Fermi level lies about 0.3 eV below a gap of about 1.3 eV, with 2 holes between them for every 15 atoms."]}, "run_times": {"this_property": ["r²SCAN single point with electric field gradients, 2 runs (15 atoms): 14 s (250 k-points) and 41 s (648 k-points) on 16 vCPUs (Intel Xeon)."]}}